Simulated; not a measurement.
{"property": "adsorption energy", "adsorbate": "MeOH", "adsorbate_name": "methanol", "adsorbate_formula": "CH4O", "surface": "Ir(111), with a quarter layer of O in fcc hollows (2×2)", "series": ["Adsorption of water and the alcohols, ROH, on Ir(111), with a quarter layer of O in fcc hollows (2×2), changing the group R", "Adsorption of MeOH on metals with adsorbed O, changing the metal, with its usual cover of O"], "definition": "The energy of the slab with one adsorbate, less those of the relaxed clean slab and the free adsorbate, so that a negative one means binding. It has no zero-point, thermal or spin–orbit term.", "method": "Plane-wave PAW DFT, with a dipole correction and Gaussian smearing of 0.2 eV, extrapolated to none. r²SCAN+rVV10 relaxed the slabs at a cutoff of 570 eV with a shifted 2×2 mesh, and their energies are single points with a shifted 3×3 mesh. rev-vdW-DF2, vdW-DF2 and RPBE each relaxed the lowest structure and its references again, with no search of its own (so a looser form may be lower in it) and with the slab scaled to its own lattice, at 510 eV (570 for vdW-DF2). The free adsorbate is in a box, at Γ with 0.01 eV of smearing. The DFT code's cutoffs are the middle of a smooth edge, and its single points have its search for lower electronic states. The slab's runs have no spin.", "slab": "The slab was cut from the bulk crystal, with 4 atomic layers. The lowest 2 are held at the bulk's places. Its cell has 64 Ir and 4 O, and one adsorbate on one side, which is 0.98 per nm².", "search": "The learned potential PET-MAD with D3 and another learned potential proposed poses from 208 starts and 48 further moves. DFT took a few steps in 10 trials, and went on to relax 5. The search was for the whole molecule, and didn't look for its reactions, whose products may lie much lower. Starts were put in contact, so a barrier may lie between the gas and a structure here.", "known_errors": "This sort of face wasn't checked against measurements. On others r²SCAN+rVV10 mostly bound small adsorbates too strongly, with mean errors of 23% for atoms, radicals and CO on bare metals, 31% for other molecules there and 41% on bare conducting compounds. Against the RPA on its own structures, on Cu, Ru, Mo and TiN, r²SCAN+rVV10 bound molecules more strongly by 0.42 eV on average (44%, in 38 cases), and atoms and radicals by 0.45 eV (12%, in 17). rev-vdW-DF2 did so by 21% and 13%. In 70 random cases, two searches that were at least as thorough as this one differed by over 0.05 eV in five (by up to 1.2 eV, or about 50%), and in a sixth only one of them found a minimum with the molecule whole. So a lower structure is missed in a few per cent or more. In 25 cases, 1.3 to 2 times the area moved the energy by 0.02 eV on average (1%), and 0.19 at most. On ten metallic faces two more held layers moved CO's and O's energies by 0.06 eV on average (2%), and by 0.13 at most. ", "adsorption_energy_eV": {"r²SCAN+rVV10": -1.07, "rev-vdW-DF2": -0.88, "vdW-DF2": -0.66, "RPBE": -0.21}, "agreement": "The 4 functionals agree on the sign. They span 0.86 eV, or 80% of r²SCAN+rVV10's value.", "in_r²SCAN+rVV10": {"geometry": {"about": "A bond here is a distance within 0.4 Å of the sum of two covalent radii, or 0.3 Å with H.", "binding": "Its O is bonded to 1 Ir of the surface. It donates 1 hydrogen bond.", "bonds_to_the_surface": {"adsorbate O (which had bonds to 1 C and 1 H) to surface Ir": {"ang": [2.2], "bond_index_ICOBI": [0.24]}}, "hydrogen_bonds_ang": [{"adsorbate O–H···O": 2.15}], "height_of_its_lowest_O_over_the_outermost_O_ang": 0.96, "its_most_changed_bonds_free_and_adsorbed_ang": {"C–O": [[1.42, 1.446]], "O–H": [[0.96, 0.971]], "C–H": [[1.095, 1.086], [1.095, 1.09], [1.088, 1.09]]}, "angles_free_and_adsorbed_deg": {"at its bonded O": [[108.1], [109.4]]}, "largest_move_in_the_slab_but_for_H_ang": {"Ir": 0.06}, "shortest_distance_to_its_periodic_images_ang": 8.21}, "parts_of_the_energy_eV": {"straining_the_slab": 0.07, "straining_the_adsorbate": 0.03, "joining_the_two_in_those_shapes": -1.17}, "rVV10's_term_within_the_whole_eV": -0.29, "bader_charges_e": {"net_on_the_adsorbate's_atoms": 0.12, "at_its_closest_bonds_before_and_after": {"adsorbate O (which had bonds to 1 C and 1 H)": [-1.11, -1.1], "surface Ir": [-0.06, 0.12]}}, "dipole_of_the_free_adsorbate_debye": 1.6, "work_function_clean_and_covered_eV": [5.76, 4.88], "d_band_centre_of_the_clean_site_from_the_fermi_level_eV": {"Ir": -2.27}, "vibrations": {"about": "Harmonic and unscaled. The slab is fixed. Modes against the surface are rough, and those under 100 cm⁻¹ aren't listed.", "free_per_cm": [3829, 3113, 3035, 2982, 1507, 1494, 1472, 1373, 1172, 1082, 1041, 301], "adsorbed_per_cm": [3630, 3153, 3120, 3031, 1484, 1476, 1454, 1364, 1167, 1106, 984, 621, 305, 213, 198, 132, 119], "change_of_zero_point_energy_on_adsorption_eV": 0.07}, "other_relaxed_structures": [{"binding": "Its O is bonded to 1 Ir of the surface.", "closest_bonds": ["adsorbate O (which had bonds to 1 C and 1 H) to surface Ir, 2.20 Å"], "energy_from_the_same_zero_eV": -1.06}, {"binding": "1 of its H is bonded to 1 Ir of the surface. It donates 1 hydrogen bond.", "closest_bonds": ["adsorbate H (which had bonds to 1 C) to surface Ir, 1.88 Å"], "energy_from_the_same_zero_eV": -0.64}], "structure": {"about": "In Å, from the slab's nearest atom, with z along the outward normal.", "cell_ang": [[10.844, 0.0, 0.0], [-5.422, 9.391, 0.0], [0.0, 0.0, 25.0]], "adsorbate": ["C 3.36 -1.13 1.89", "O 2.36 -1.56 0.94", "H 2.97 -1.33 2.89", "H 4.25 -1.73 1.71", "H 3.59 -0.07 1.76", "H 1.55 -1.04 1.06"], "nearest_atoms_of_the_slab": ["O 0.00 0.00 0.00", "Ir 2.67 -1.54 -1.25", "O 5.40 0.03 -0.03", "Ir -0.05 -1.62 -1.26", "Ir 1.38 0.86 -1.25", "Ir 3.98 0.85 -1.24", "Ir 5.40 -1.61 -1.24", "O 2.67 -4.67 -0.03", "Ir 1.26 -3.87 -1.24", "Ir 4.10 -3.87 -1.23"]}}, "as_the_other_functionals_relaxed_it": {"rev-vdW-DF2": {"lattice_longer_by_percent": 0.6, "bond_from_its_O_to_Ir_ang": 2.23}, "vdW-DF2": {"lattice_longer_by_percent": 4.0, "binding": "Its O is bonded to 1 Ir of the surface.", "bond_from_its_O_to_Ir_ang": 2.38}, "RPBE": {"lattice_longer_by_percent": 1.4, "bond_from_its_O_to_Ir_ang": 2.38}}, "orbital_levels_from_the_vacuum_eV": {"about": "An empty level within 1.2 eV of the vacuum is left out.", "r²SCAN+rVV10": {"free_adsorbate": {"highest_filled": -6.6}}}, "runs_below": "They are those on the slab with its adsorbate, and any that ran out of memory. The references' had like inputs, and are left out with their warnings. The first steps were stopped after six on purpose, which the DFT code can call a failure.", "run_times": ["relaxations with a learned potential, and not DFT (74 atoms): 22 s on one shared H100.", "search for poses with the learned potential PET-MAD-S 1.6.0 and D3 (74 atoms): 1,098 s on 16 vCPUs (AMD EPYC).", "r²SCAN+rVV10 first steps from several poses in the DFT code, 3 runs (74 atoms): 762 to 1,186 s each on 8 vCPUs (AMD EPYC, Intel Xeon).", "r²SCAN+rVV10 relaxation, 5 runs (74 atoms): 126 to 594 s each on 8 vCPUs (AMD EPYC, Intel Xeon).", "r²SCAN+rVV10 forces at displaced structures, for vibrations, in the DFT code (74 atoms): 3,938 s on 8 vCPUs (Intel Xeon).", "r²SCAN+rVV10 single point, 3 runs (74 atoms): 569 to 651 s each on 8 vCPUs (AMD EPYC, Intel Xeon).", "rev-vdW-DF2 relaxation (74 atoms): 269 s on 8 vCPUs (AMD EPYC).", "rev-vdW-DF2 single point (74 atoms): 120 s on 8 vCPUs (AMD EPYC).", "vdW-DF2 relaxation (74 atoms): 451 s on 8 vCPUs (AMD EPYC).", "vdW-DF2 single point (74 atoms): 140 s on 8 vCPUs (Intel Xeon).", "RPBE relaxation (74 atoms): 195 s on 8 vCPUs (AMD EPYC).", "RPBE single point (74 atoms): 92 s on 8 vCPUs (AMD EPYC)."]}